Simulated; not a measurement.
{"formula": "MgGaAlTeSe3", "space_group": "P1", "property": "Seebeck coefficient against doping and temperature", "of": {"carriers": "holes"}, "method": {"name": "Boltzmann equation at a constant relaxation time, on HSE06's bands with spin–orbit coupling, as our own script fitted them to its levels and r²SCAN's", "program": "The DFT code and BoltzTraP2 26.3.1", "known_error": "In our only tests with gaps over 1 eV in r²SCAN, on three oxides and TiCoSb, whose gaps reach 2.2 eV, it fell short of all 14 measured coefficients, typically by a third."}, "notes": ["BoltzTraP2 interpolated the bands from 607 k-points that symmetry leaves distinct, and misses further points near the edges by about 1 meV.", "Each mass is that of one parabolic band with as many holes and the same conductivity or Seebeck coefficient.", "The values without an axis are for grains of all orientations side by side. In so low a symmetry the axes are the conductivity's principal ones, which are found anew at each doping and temperature.", "While one sign of carrier conducts, the coefficient depends on how the relaxation time changes with energy, and not on its length. The second set of values has scattering in proportion to the density of states, which in doped crystals missed measurements by more, nearly always falling short, and sometimes had the wrong sign.", "The highest power factor is sought among the dopings of 10¹⁷ to 10²¹ per cm³ that give the coefficient the carriers' own sign, and leave the Fermi level within 0.5 eV of the gap.", "Doping only moves the Fermi level in the static crystal's bands, which is crude at 10²¹ per cm³. Phonon drag and polarons are left out, and whether the crystal can be so doped or so heated isn't calculated.", "The remaining notes are on the crystal's structure and ground state.", "The gap in r²SCAN+rVV10 is typically 20 to 30% too narrow, by our tests."], "structure": {"cell": {"a": 5.798, "b": 5.914, "c": 6.777, "alpha": 114.26, "beta": 114.51, "gamma": 91.06}, "sites": [["Mg", "1a", 0, 0, 0], ["Ga", "1a", 0.5276, 0.4895, 0.0132], ["Al", "1a", 0.7862, 0.2624, 0.5235], ["Te", "1a", 0.4071, 0.8624, 0.2974], ["Se", "1a", 0.1528, 0.1306, 0.7461], ["Se", "1a", 0.6255, 0.5963, 0.7429], ["Se", "1a", 0.9007, 0.3941, 0.2786]], "relaxed_in": "r²SCAN+rVV10", "starting_structure": "a calculated one from the Open Quantum Materials Database"}, "values": {"net_doping_per_cm3": [1e+18, 1e+19, 1e+20, 1e+21], "seebeck_coefficient_microvolt_per_K": {"300 K": [571, 377, 210, 87], "600 K": [704, 506, 313, 137], "900 K": [754, 555, 358, 168]}, "seebeck_coefficient_with_scattering_by_density_of_states_microvolt_per_K": {"300 K": [442, 249, 89, 35], "600 K": [588, 390, 203, 71], "900 K": [667, 469, 275, 110]}, "seebeck_coefficient_by_axis_microvolt_per_K": {"best conducting": {"300 K": [567, 373, 205, 81], "600 K": [696, 498, 304, 130], "900 K": [744, 546, 349, 158]}, "second": {"300 K": [581, 388, 228, 96], "600 K": [723, 525, 331, 148], "900 K": [770, 572, 374, 181]}, "third": {"300 K": [593, 398, 226, 107], "600 K": [730, 532, 339, 165], "900 K": [785, 586, 389, 199]}}, "conductivity_over_relaxation_time_1e18_per_ohm_m_s": {"300 K": [0.03, 0.29, 2.6, 19], "600 K": [0.02, 0.2, 2.0, 16], "900 K": [0.016, 0.16, 1.5, 13]}, "conductivity_over_relaxation_time_by_axis_1e18_per_ohm_m_s": {"best conducting": {"300 K": [0.069, 0.67, 6.0, 41], "600 K": [0.044, 0.44, 4.3, 34], "900 K": [0.033, 0.33, 3.2, 27]}, "second": {"300 K": [0.013, 0.13, 1.2, 11], "600 K": [0.01, 0.1, 1.0, 9.2], "900 K": [0.0088, 0.088, 0.87, 7.8]}, "third": {"300 K": [0.0078, 0.077, 0.71, 6.1], "600 K": [0.0063, 0.063, 0.62, 5.7], "900 K": [0.0056, 0.056, 0.56, 5.2]}}, "fermi_level_below_the_valence_band_top_eV": {"300 K": [-0.1, -0.04, 0.03, 0.14], "600 K": [-0.28, -0.16, -0.04, 0.11], "900 K": [-0.49, -0.31, -0.13, 0.07]}, "conductivity_mass_in_electron_masses": {"300 K": [0.94, 0.96, 1.1, 1.5], "600 K": [1.4, 1.4, 1.4, 1.7], "900 K": [1.8, 1.8, 1.8, 2.1]}, "seebeck_mass_in_electron_masses": {"300 K": [1.8, 1.9, 2.3, 3.0], "600 K": [2.6, 2.6, 2.6, 2.7], "900 K": [2.5, 2.5, 2.5, 2.4]}, "highest_power_factor_over_relaxation_time_1e10_W_per_m_K2_s": {"300 K": 16, "600 K": 32, "900 K": 38}, "doping_at_that_power_factor_per_cm3": {"300 K": 5e+20, "600 K": 7e+20, "900 K": 8e+20}, "seebeck_coefficient_at_that_power_factor_microvolt_per_K": {"300 K": 120, "600 K": 168, "900 K": 183}, "gap_of_these_bands_eV": 2.73}, "ground_state": {"method": "r²SCAN+rVV10", "program": "dft", "energy_above_hull_meV_per_atom": 37, "magnetic_order": "none"}, "notes_on_the_results": {"notes": ["The bands are r²SCAN's, corrected by a fit to HSE06's own levels at 48 k-points. Near the edges the fit misses a point that is left out of it by about 2 meV, on average.", "The bands have a gap of 2.73 eV, against a gap of 2.38 eV in r²SCAN with spin–orbit coupling.", "Within 0.3 eV of their top, the valence bands have maxima at Γ (one valley), at the zone-boundary point k = (0.5, −0.5, 0) (one valley, 0.07 eV lower) and at Γ (one valley, 0.18 eV lower). Here k is in the reciprocal axes of the conventional cell. Valleys with a barrier of under 15 meV between them count as one."]}, "run_times": {"this_property": ["r²SCAN single point (7 atoms, 4×4×4 k-mesh): 18 s on 4 vCPUs (AMD EPYC).", "r²SCAN single point (7 atoms, 252 k-points): 13 s on 16 vCPUs (AMD EPYC).", "r²SCAN single point with band energies (7 atoms, 4×4×4 k-mesh, bands at 197 k-points): 17 s on 16 vCPUs (AMD EPYC).", "r²SCAN single point with band energies (7 atoms, 4×4×4 k-mesh, bands at 29 k-points): 25 s on 4 vCPUs (AMD EPYC).", "r²SCAN+SOC single point with band energies, 8 runs (7 atoms, 4×4×4 k-mesh): from 17 s (bands at 14 k-points) to 31 s (bands at 153 k-points) on 16 vCPUs (AMD EPYC), summing to 3.3 min.", "Gaussian-process model of a hybrid's correction to the bands, 3 runs: 4 to 5 s each on 4 vCPUs (AMD EPYC), summing to 13 s.", "HSE06+SOC single point with band energies, 2 runs (7 atoms, 3×3×3 k-mesh, light settings): 74 s (bands at 15 k-points) and 1.9 min (bands at 19 k-points) on 16 vCPUs (AMD EPYC).", "BoltzTraP2, band interpolation and Boltzmann transport (7 atoms, 14 bands, 607 irreducible k-points): 15 s on 4 vCPUs (AMD EPYC).", "BoltzTraP2, band interpolation and search for valleys (7 atoms, 14 bands, 607 irreducible k-points): 9 s on 4 vCPUs (AMD EPYC).", "Together these used 1.9 vCPU-hours."]}}